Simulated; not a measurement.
{"formula": "TaRhPd6", "space_group": "I4/mmm", "property": "plasma frequency and Fermi velocity", "method": {"name": "r²SCAN", "program": "The DFT code and BoltzTraP2 26.3.1", "known_error": "In our tests on 28 metals, its plasma frequencies missed the measured ones by 13% in the median and were mostly too high, most of all in the magnets Fe and FeSn, at 1.7 and 2.6 times the measured."}, "notes": ["BoltzTraP2 interpolated the bands from 2669 irreducible k-points. The sums over the Fermi surface are at 300 K, without spin–orbit coupling. The plasma frequency is Drude's, unscreened. All electrons are taken to have one mean free path λ, which isn't calculated. Correlations that make electrons heavier are left out."], "structure": {"cell": {"a": 3.909, "c": 15.65}, "sites": [["Ta", "2a", 0, 0, 0], ["Rh", "2b", 0, 0, 0.5], ["Pd", "4e", 0, 0, 0.252], ["Pd", "8g", 0, 0.5, 0.121]], "relaxed_in": "r²SCAN", "starting_structure": "a calculated one from the Alexandria database"}, "values": {"plasma_frequency_eV": 3.83, "rms_fermi_velocity_1e5_m_per_s": 3.46, "resistivity_times_mean_free_path_1e-16_ohm_m2": 15.1, "lowest_plasma_frequency_eV": 3.35, "highest_plasma_frequency_eV": 4.04, "resistivity_times_mean_free_path_along_best_axis_1e-16_ohm_m2": 14.0, "resistivity_times_mean_free_path_along_worst_axis_1e-16_ohm_m2": 18.1}, "ground_state": {"method": "r²SCAN", "program": "dft", "energy_above_hull_meV_per_atom": 30, "magnetic_order": "none"}, "notes_on_the_results": {"notes": ["The plasma frequency is 4.04 eV in the ab plane and 3.35 along c, with a root mean square of 3.83. On their own k-mesh, these sums have 0.70 states per eV and atom at the Fermi level.", "The resistivity times λ is 14.0 × 10⁻¹⁶ Ω m² in the ab plane and 18.1 along c, with a harmonic mean of 15.1."]}, "run_times": {"this_property": ["r²SCAN single point with band energies, 2 runs (8 atoms, 400 k-points): 17 s (bands at 65 k-points) and 27 s (bands at 161 k-points) on 4 vCPUs (AMD EPYC).", "r²SCAN single point with band energies, 9 runs (8 atoms, 400 k-points): from 11 s (bands at 320 k-points) to 20 s (bands at 1,066 k-points) on 16 vCPUs (AMD EPYC), summing to 2.2 min.", "BoltzTraP2, band interpolation and Boltzmann transport, 5 runs (8 atoms, 8 bands): from 4 s (65 irreducible k-points) to 68 s (2,669 irreducible k-points) on 4 vCPUs, summing to 1.8 min.", "Together these used 45 vCPU-minutes."]}}